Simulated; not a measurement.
{"series": "A free film of a compound in the phase tetragonal (P4₂/nmc) with (001) faces, 5 layers of cations thick, at its crystal's own lattice, bare", "what_changes": "the compound", "about": "These values are gathered from the members' own records, and the series may have further members that aren't given here. A pair of members is compared in the methods that have both. The methods disagree on it if two put it in opposite orders, each by more than any stated margin, and it's otherwise too close to tell if one is within that margin. Signs are counted likewise. A percentage is null where the mean size is within the margin. Agreement between methods doesn't show that they're right.", "quantities": [{"quantity": "the mean surface energy of its two faces, in J/m²", "methods_and_checks": ["Single points, in VASP unless another code is named, on r²SCAN+rVV10 structures that the learned potential PET-MAD searched, at 0 K with static nuclei. One-shot HSE06 is HSE06's energy and levels on r²SCAN+rVV10's orbitals, without self-consistency. r²SCAN+rVV10's bare surface energies, as means over Wulff shapes, against 17 measured on oxides, nearly all by calorimetry on powders: 28% off on average (our mark is 25%), and 7 are too large in size; the changes between them are 79% off (mark 50%), and 37 of 49 go the right way. This missed our marks. The measurements disagree too: monoclinic ZrO2 has 3.45 J/m² by its heat of solution (Radha et al., 2009), and 1.93 by that of adsorbing water (Drazin and Castro, 2015). r²SCAN+rVV10's shifts of the outer atoms, against 18 from diffraction on TiO2, Al2O3, MgO and ZnO: 64% off on average (our mark is 40%), and 12 are too large in size; 16 of 18 have the right sign. This missed our marks. A search with twice the effort, from another seed, found a lower form, by over 0.02 J/m², in 0 of 40 bare films that keep their phase. The largest gain was 0.00 J/m², or 0% of their mean surface energy. The records give the forms so found, but a film with no such start may have missed as much."], "members": [{"member": "HfO2", "note": "A film that we count as having left this phase is 0.13 J/m² lower in r²SCAN+rVV10. Any faces with which it leaves its phase are passed over, so its faces needn't be those that it has at other thicknesses.", "r²SCAN+rVV10": 1.765, "r²SCAN": 1.48, "PBEsol": 1.437, "LDA": 1.74, "one-shot HSE06": 1.332, "HSE06": 1.328}, {"member": "ZrO2", "note": "A film that we count as having left this phase is 0.01 J/m² lower in r²SCAN+rVV10.", "r²SCAN+rVV10": 1.641, "r²SCAN": 1.377, "PBEsol": 1.348, "LDA": 1.659, "one-shot HSE06": 1.263, "HSE06": 1.267}, {"member": "Hf0.5Zr0.5O2", "note": "A film that we count as having left this phase is 0.07 J/m² lower in r²SCAN+rVV10.", "r²SCAN+rVV10": 1.693, "r²SCAN": 1.419, "PBEsol": 1.387, "LDA": 1.695, "one-shot HSE06": 1.291, "HSE06": 1.292}], "agreement": {"margin": 0.02, "all methods": {"on_each_member's_sign": {"agree": 3, "disagree": 0}, "on_each_pair's_order": {"agree": 3, "disagree": 0}}, "r²SCAN against r²SCAN+rVV10": {"on_each_member's_sign": {"agree": 3, "disagree": 0}, "on_each_pair's_order": {"agree": 3, "disagree": 0}, "mean_difference": -0.274, "mean_absolute_difference_as_percent_of_the_mean_size": 16.1, "mean_absolute_difference_in_changes_between_members_as_percent_of_their_mean_size": 16.9}, "PBEsol against r²SCAN+rVV10": {"on_each_member's_sign": {"agree": 3, "disagree": 0}, "on_each_pair's_order": {"agree": 3, "disagree": 0}, "mean_difference": -0.309, "mean_absolute_difference_as_percent_of_the_mean_size": 18.2, "mean_absolute_difference_in_changes_between_members_as_percent_of_their_mean_size": 28.2}, "LDA against r²SCAN+rVV10": {"on_each_member's_sign": {"agree": 3, "disagree": 0}, "on_each_pair's_order": {"agree": 3, "disagree": 0}, "mean_difference": -0.00167, "mean_absolute_difference_as_percent_of_the_mean_size": 0.9, "mean_absolute_difference_in_changes_between_members_as_percent_of_their_mean_size": 34.7}, "one-shot HSE06 against r²SCAN+rVV10": {"on_each_member's_sign": {"agree": 3, "disagree": 0}, "on_each_pair's_order": {"agree": 3, "disagree": 0}, "mean_difference": -0.404, "mean_absolute_difference_as_percent_of_the_mean_size": 23.8, "mean_absolute_difference_in_changes_between_members_as_percent_of_their_mean_size": 44.4}, "HSE06 against r²SCAN+rVV10": {"on_each_member's_sign": {"agree": 3, "disagree": 0}, "on_each_pair's_order": {"agree": 3, "disagree": 0}, "mean_difference": -0.404, "mean_absolute_difference_as_percent_of_the_mean_size": 23.8, "mean_absolute_difference_in_changes_between_members_as_percent_of_their_mean_size": 50.8}}}, {"quantity": "the film's energy over the compound's usual crystal, in meV per cation", "methods_and_checks": ["Single points, in VASP unless another code is named, on r²SCAN+rVV10 structures that the learned potential PET-MAD searched, at 0 K with static nuclei. One-shot HSE06 is HSE06's energy and levels on r²SCAN+rVV10's orbitals, without self-consistency. r²SCAN+rVV10's bare surface energies, as means over Wulff shapes, against 17 measured on oxides, nearly all by calorimetry on powders: 28% off on average (our mark is 25%), and 7 are too large in size; the changes between them are 79% off (mark 50%), and 37 of 49 go the right way. This missed our marks. The measurements disagree too: monoclinic ZrO2 has 3.45 J/m² by its heat of solution (Radha et al., 2009), and 1.93 by that of adsorbing water (Drazin and Castro, 2015). r²SCAN+rVV10's shifts of the outer atoms, against 18 from diffraction on TiO2, Al2O3, MgO and ZnO: 64% off on average (our mark is 40%), and 12 are too large in size; 16 of 18 have the right sign. This missed our marks. A search with twice the effort, from another seed, found a lower form, by over 0.02 J/m², in 0 of 40 bare films that keep their phase. The largest gain was 0.00 J/m², or 0% of their mean surface energy. The records give the forms so found, but a film with no such start may have missed as much."], "members": [{"member": "HfO2", "note": "A film that we count as having left this phase is 0.13 J/m² lower in r²SCAN+rVV10. Any faces with which it leaves its phase are passed over, so its faces needn't be those that it has at other thicknesses.", "r²SCAN+rVV10": 688.0, "r²SCAN": 617.2, "PBEsol": 590.9, "LDA": 666.7, "one-shot HSE06": 578.1, "HSE06": 576.1}, {"member": "ZrO2", "note": "A film that we count as having left this phase is 0.01 J/m² lower in r²SCAN+rVV10.", "r²SCAN+rVV10": 590.3, "r²SCAN": 524.1, "PBEsol": 513.4, "LDA": 590.0, "one-shot HSE06": 504.1, "HSE06": 504.2}, {"member": "Hf0.5Zr0.5O2", "note": "A film that we count as having left this phase is 0.07 J/m² lower in r²SCAN+rVV10.", "r²SCAN+rVV10": 636.4, "r²SCAN": 567.9, "PBEsol": 550.4, "LDA": 626.8, "one-shot HSE06": 538.5, "HSE06": 537.6}], "agreement": {"margin": 3.0, "all methods": {"on_each_member's_sign": {"agree": 3, "disagree": 0}, "on_each_pair's_order": {"agree": 3, "disagree": 0}}, "r²SCAN against r²SCAN+rVV10": {"on_each_member's_sign": {"agree": 3, "disagree": 0}, "on_each_pair's_order": {"agree": 3, "disagree": 0}, "mean_difference": -68.5, "mean_absolute_difference_as_percent_of_the_mean_size": 10.7, "mean_absolute_difference_in_changes_between_members_as_percent_of_their_mean_size": 4.7}, "PBEsol against r²SCAN+rVV10": {"on_each_member's_sign": {"agree": 3, "disagree": 0}, "on_each_pair's_order": {"agree": 3, "disagree": 0}, "mean_difference": -86.7, "mean_absolute_difference_as_percent_of_the_mean_size": 13.6, "mean_absolute_difference_in_changes_between_members_as_percent_of_their_mean_size": 20.7}, "LDA against r²SCAN+rVV10": {"on_each_member's_sign": {"agree": 3, "disagree": 0}, "on_each_pair's_order": {"agree": 3, "disagree": 0}, "mean_difference": -10.4, "mean_absolute_difference_as_percent_of_the_mean_size": 1.6, "mean_absolute_difference_in_changes_between_members_as_percent_of_their_mean_size": 21.5}, "one-shot HSE06 against r²SCAN+rVV10": {"on_each_member's_sign": {"agree": 3, "disagree": 0}, "on_each_pair's_order": {"agree": 3, "disagree": 0}, "mean_difference": -98.0, "mean_absolute_difference_as_percent_of_the_mean_size": 15.4, "mean_absolute_difference_in_changes_between_members_as_percent_of_their_mean_size": 24.3}, "HSE06 against r²SCAN+rVV10": {"on_each_member's_sign": {"agree": 3, "disagree": 0}, "on_each_pair's_order": {"agree": 3, "disagree": 0}, "mean_difference": -98.9, "mean_absolute_difference_as_percent_of_the_mean_size": 15.5, "mean_absolute_difference_in_changes_between_members_as_percent_of_their_mean_size": 26.4}}}, {"quantity": "the film's gap, in eV", "methods_and_checks": ["Single points, in VASP unless another code is named, on r²SCAN+rVV10 structures that the learned potential PET-MAD searched, at 0 K with static nuclei. One-shot HSE06 is HSE06's energy and levels on r²SCAN+rVV10's orbitals, without self-consistency. The crystals' ionisation energies in HSE06, one-shot or self-consistent, against 9 from photoemission on oxides and GaN: 7% off on average (our mark is 10%), and 3 are too large in size; the changes between them are 71% off (mark 50%), and 24 of 27 go the right way. This missed our marks. A search with twice the effort, from another seed, found a lower form, by over 0.02 J/m², in 0 of 40 bare films that keep their phase. The largest gain was 0.00 J/m², or 0% of their mean surface energy. The records give the forms so found, but a film with no such start may have missed as much. One-shot gaps are wider than self-consistent ones by 10% in TiO2, 32% in CeO2, and within 5% of them in our other compounds that had both."], "members": [{"member": "HfO2", "note": "A film that we count as having left this phase is 0.13 J/m² lower in r²SCAN+rVV10. Any faces with which it leaves its phase are passed over, so its faces needn't be those that it has at other thicknesses.", "r²SCAN+rVV10": 4.21, "one-shot HSE06": 5.48, "HSE06": 5.36}, {"member": "ZrO2", "note": "A film that we count as having left this phase is 0.01 J/m² lower in r²SCAN+rVV10.", "r²SCAN+rVV10": 3.92, "one-shot HSE06": 5.14, "HSE06": 5.02}, {"member": "Hf0.5Zr0.5O2", "note": "A film that we count as having left this phase is 0.07 J/m² lower in r²SCAN+rVV10.", "r²SCAN+rVV10": 4.07, "one-shot HSE06": 5.31, "HSE06": 5.19}], "agreement": {"margin": 0.05, "all methods": {"on_each_member's_sign": {"agree": 3, "disagree": 0}, "on_each_pair's_order": {"agree": 3, "disagree": 0}}, "one-shot HSE06 against r²SCAN+rVV10": {"on_each_member's_sign": {"agree": 3, "disagree": 0}, "on_each_pair's_order": {"agree": 3, "disagree": 0}, "mean_difference": 1.24, "mean_absolute_difference_as_percent_of_the_mean_size": 30.6, "mean_absolute_difference_in_changes_between_members_as_percent_of_their_mean_size": 17.2}, "HSE06 against r²SCAN+rVV10": {"on_each_member's_sign": {"agree": 3, "disagree": 0}, "on_each_pair's_order": {"agree": 3, "disagree": 0}, "mean_difference": 1.12, "mean_absolute_difference_as_percent_of_the_mean_size": 27.6, "mean_absolute_difference_in_changes_between_members_as_percent_of_their_mean_size": 17.2}}}, {"quantity": "the crystal's ionisation energy through the film's faces, as their mean, in eV", "methods_and_checks": ["Single points, in VASP unless another code is named, on r²SCAN+rVV10 structures that the learned potential PET-MAD searched, at 0 K with static nuclei. One-shot HSE06 is HSE06's energy and levels on r²SCAN+rVV10's orbitals, without self-consistency. The crystals' ionisation energies in HSE06, one-shot or self-consistent, against 9 from photoemission on oxides and GaN: 7% off on average (our mark is 10%), and 3 are too large in size; the changes between them are 71% off (mark 50%), and 24 of 27 go the right way. This missed our marks. A search with twice the effort, from another seed, found a lower form, by over 0.02 J/m², in 0 of 40 bare films that keep their phase. The largest gain was 0.00 J/m², or 0% of their mean surface energy. The records give the forms so found, but a film with no such start may have missed as much. One-shot gaps are wider than self-consistent ones by 10% in TiO2, 32% in CeO2, and within 5% of them in our other compounds that had both."], "members": [{"member": "HfO2", "note": "A film that we count as having left this phase is 0.13 J/m² lower in r²SCAN+rVV10. Any faces with which it leaves its phase are passed over, so its faces needn't be those that it has at other thicknesses.", "r²SCAN+rVV10": 8.28, "one-shot HSE06": 9.0, "HSE06": 9.02}, {"member": "ZrO2", "note": "A film that we count as having left this phase is 0.01 J/m² lower in r²SCAN+rVV10.", "r²SCAN+rVV10": 8.07, "one-shot HSE06": 8.8, "HSE06": 8.82}, {"member": "Hf0.5Zr0.5O2", "note": "A film that we count as having left this phase is 0.07 J/m² lower in r²SCAN+rVV10.", "r²SCAN+rVV10": 8.19, "one-shot HSE06": 8.9, "HSE06": 8.92}], "agreement": {"margin": 0.05, "all methods": {"on_each_member's_sign": {"agree": 3, "disagree": 0}, "on_each_pair's_order": {"agree": 3, "disagree": 0}}, "one-shot HSE06 against r²SCAN+rVV10": {"on_each_member's_sign": {"agree": 3, "disagree": 0}, "on_each_pair's_order": {"agree": 3, "disagree": 0}, "mean_difference": 0.72, "mean_absolute_difference_as_percent_of_the_mean_size": 8.8, "mean_absolute_difference_in_changes_between_members_as_percent_of_their_mean_size": 9.5}, "HSE06 against r²SCAN+rVV10": {"on_each_member's_sign": {"agree": 3, "disagree": 0}, "on_each_pair's_order": {"agree": 3, "disagree": 0}, "mean_difference": 0.74, "mean_absolute_difference_as_percent_of_the_mean_size": 9.0, "mean_absolute_difference_in_changes_between_members_as_percent_of_their_mean_size": 9.5}}}, {"quantity": "the mean surface stress, in N/m", "methods_and_checks": ["Single points, in VASP unless another code is named, on r²SCAN+rVV10 structures that the learned potential PET-MAD searched, at 0 K with static nuclei. One-shot HSE06 is HSE06's energy and levels on r²SCAN+rVV10's orbitals, without self-consistency. It hasn't been checked against measurements. A search with twice the effort, from another seed, found a lower form, by over 0.02 J/m², in 0 of 40 bare films that keep their phase. The largest gain was 0.00 J/m², or 0% of their mean surface energy. The records give the forms so found, but a film with no such start may have missed as much."], "members": [{"member": "HfO2", "note": "A film that we count as having left this phase is 0.13 J/m² lower in r²SCAN+rVV10. Any faces with which it leaves its phase are passed over, so its faces needn't be those that it has at other thicknesses.", "r²SCAN+rVV10": 2.26}, {"member": "ZrO2", "note": "A film that we count as having left this phase is 0.01 J/m² lower in r²SCAN+rVV10.", "r²SCAN+rVV10": 1.95}, {"member": "Hf0.5Zr0.5O2", "note": "A film that we count as having left this phase is 0.07 J/m² lower in r²SCAN+rVV10.", "r²SCAN+rVV10": 2.08}]}]}